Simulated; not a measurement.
{"formula": "CaAcZnGa", "space_group": "F-43m", "property": "plasma frequency and Fermi velocity", "method": {"name": "r²SCAN", "program": "The DFT code and BoltzTraP2 26.3.1", "known_error": "In our tests on 28 metals, its plasma frequencies missed the measured ones by 13% in the median and were mostly too high, most of all in the magnets Fe and FeSn, at 1.7 and 2.6 times the measured."}, "notes": ["BoltzTraP2 interpolated the bands from 413 irreducible k-points. The sums over the Fermi surface are at 300 K, without spin–orbit coupling. The plasma frequency is Drude's, unscreened. All electrons are taken to have one mean free path λ, which isn't calculated. Correlations that make electrons heavier are left out."], "values": {"plasma_frequency_eV": 3.77, "rms_fermi_velocity_1e5_m_per_s": 6.44, "resistivity_times_mean_free_path_1e-16_ohm_m2": 24.1}, "structure": {"cell": {"a": 7.616}, "sites": [["Ca", "4a", 0, 0, 0], ["Ac", "4b", 0.5, 0.5, 0.5], ["Zn", "4c", 0.25, 0.25, 0.25], ["Ga", "4d", 0.75, 0.75, 0.75]], "relaxed_in": "r²SCAN", "starting_structure": "a calculated one from the Open Quantum Materials Database"}, "ground_state": {"method": "r²SCAN", "program": "dft", "energy_above_hull_meV_per_atom": 14, "magnetic_order": "none"}, "notes_on_the_results": {"notes": ["On their own k-mesh, these sums have 0.36 states per eV and atom at the Fermi level."]}, "run_times": {"this_property": ["r²SCAN single point with band energies, 7 runs (4 atoms, 432 k-points): from 4 s (bands at 35 k-points) to 21 s (bands at 413 k-points) on 4 vCPUs (AMD EPYC), summing to 95 s.", "BoltzTraP2, band interpolation and Boltzmann transport, 4 runs (4 atoms): from 10 s (3 bands, 35 irreducible k-points) to 13 s (4 bands, 413 irreducible k-points) on 4 vCPUs (AMD EPYC), summing to 45 s.", "Together these used 9.3 vCPU-minutes."]}}